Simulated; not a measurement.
{"formula": "FePd2Pt", "space_group": "P2_1/m", "property": "magnetocrystalline anisotropy and orbital moments", "method": {"name": "r²SCAN with spin–orbit coupling, in the projected form, by second variation, summed by tetrahedra", "program": "dft", "known_error": "On 20 ferromagnetic metals in our tests, given their measured structures and orders, it had the measured easy direction for 16 and the anisotropy constant within a factor of two for 10, but another order can reverse its sign. r²SCAN has no unique form for spins that can tilt. On 60 random magnets with small cells, in the DFT code but with smearing, older PAW data and coarser k-meshes, the spin–orbit part in its multicollinear form, which we trust less, differed from the projected form's by a median of 21%, and had the other sign for 6. In the projected form, second variation came within 10% of self-consistent runs for 56 of the 58 of those that had both."}, "notes": ["The anisotropy field is 2K/M, the magnetic hardness is √(K/μ₀M²), and the bound on the energy product is for a coercivity as large as that field.", "With so heavy an element, second variation can be a third off a self-consistent result.", "The anisotropy is for 0 K, and includes the dipolar energy. We haven't tested the orbital moments against measurements.", "An element's sites are numbered as they come in the structure.", "The remaining notes are on the crystal's structure and ground state.", "r²SCAN puts the magnetic metals Cr, Fe and Co too low in energy beside many of their compounds, so one that has been made can seem unstable, most of all where that element is among its competing phases.", "r²SCAN can give a metal moments that are too large, or that the real one lacks, and can choose the wrong order."], "values": {"anisotropy_constant_MJ_per_m3": 0.43, "anisotropy_energy_meV_per_magnetic_atom": 0.15, "easy_axis": "[1 0 0.35]", "hard_axis": "[−0.31 0 1]", "direction_is_clear_of_the_k_point_error": true, "anisotropy_field_T": 1.2, "magnetic_hardness_parameter": 0.82, "bound_on_the_energy_product_kJ_per_m3": 157, "spin_magnetisation_T": 0.89, "orbital_moments_μB": {"spins along [1 0 0.35]": {"Fe": 0.072, "Pd1": 0.024, "Pd2": 0.012, "Pt": 0.118}, "spins along b": {"Fe": 0.067, "Pd1": 0.027, "Pd2": 0.011, "Pt": 0.122}}}, "structure": {"cell": {"a": 5.454, "b": 3.871, "c": 5.51, "beta": 93.41}, "sites": [["Fe", "2e", 0.1454, 0.25, 0.3581], ["Pd", "2e", 0.1127, 0.25, 0.8602], ["Pd", "2e", 0.6229, 0.25, 0.8768], ["Pt", "2e", 0.6521, 0.25, 0.3903]], "relaxed_in": "r²SCAN", "starting_structure": "a calculated one from the Alexandria database"}, "ground_state": {"method": "r²SCAN", "program": "dft", "energy_above_hull_meV_per_atom": 6, "magnetic_order": "ferromagnetic"}, "notes_on_the_results": {"notes": ["Spin–orbit coupling is added to the collinear state by second variation. In r²SCAN the spin moments within atomic spheres are Fe 3.50, Pd1 0.35, Pd2 0.26, Pt 0.45 μB. The magnetic atoms are taken to be those of Fe.", "The easiest direction is [1 0 0.35]. Spins along b cost 0.155 meV per magnetic atom more, and along [−0.31 0 1], the hardest, 0.799. The barrier between the first two is K = 0.43 MJ/m³, to within about 0.06 from the k-points and how they are summed.", "In meV per magnetic atom, the energy along b less that along [1 0 0.35] is made of +0.153 from spin–orbit coupling in second variation with smearing, +0.024 from removing the smearing and −0.023 from the dipolar fields between the atoms (without a sample's shape). Half the change in each element's spin–orbit energy is Fe −0.097, Pd −0.225, Pt +0.419. That splits what two elements cause together equally between them, and would add up to the first part if second order were exact.", "Orbital moments are means over a site's atoms, projected on orthogonalised (Löwdin) atomic orbitals, in second variation, and positive where parallel to the atom's spin.", "The dipolar part is summed over the spin density of the run without spin–orbit coupling. It leaves out each atom's field on itself, taking an atom to be all the points that lie nearest to it.", "In its projected form, r²SCAN sees the spin density only along the direction that is being tested, so a tilt of the spins away from that direction has no exchange field.", "The finest k-mesh has 9,720 points. The directions' energies are summed on it by tetrahedra, which have no smearing but converge more slowly with the k-mesh. The density, the spin and orbital moments and the elements' shares have a Gaussian smearing of 0.1 eV. The PAW data and the cutoff, of 627 eV, are the defaults of the DFT code."]}, "run_times": {"this_property": ["r²SCAN single point (8 atoms, 360 k-points, spin-polarised): 58 s on 8 vCPUs (Intel Xeon).", "NumPy and SciPy, dipolar sum over the spin density: 5 s on 8 vCPUs (Intel Xeon).", "r²SCAN single point with force-theorem magnetic anisotropy, continued from the converged state, 2 runs (8 atoms, 360 k-points, spin-polarised): 10 min (2,880-point k-mesh for the non-self-consistent bands) and 20 min (9,720-point k-mesh for the non-self-consistent bands) on 8 vCPUs (Intel Xeon).", "Together these used 4.1 vCPU-hours."]}}